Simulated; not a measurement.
{"formula": "Ca2Zn4GeSi3", "space_group": "P-4m2", "property": "electric field gradients and quadrupole couplings", "method": {"name": "r²SCAN", "program": "dft", "known_error": "In our tests on 74 crystals, 83 quadrupole couplings of various elements lay typically 10% from the measured ones, and within 25% four times in five, though small ones can be far off."}, "notes": ["The gradients are for atoms at rest. Vzz is the tensor's principal value of largest size. A coupling is the size of eQVzz/h, for the isotope's tabulated quadrupole moment Q (Stone, IAEA, INDC(NDS)-0833, 2021). A site's number counts its element's sites in the structure's order."], "caution": "Some of these results are doubtful; see the notes after them.", "structure": {"cell": {"a": 4.181, "c": 10.439}, "sites": [["Ca", "2g", 0, 0.5, 0.2468], ["Zn", "1a", 0, 0, 0], ["Zn", "1b", 0.5, 0.5, 0], ["Zn", "2g", 0, 0.5, 0.6378], ["Ge", "1c", 0.5, 0.5, 0.5], ["Si", "1d", 0, 0, 0.5], ["Si", "2g", 0, 0.5, 0.865]], "relaxed_in": "r²SCAN", "starting_structure": "a calculated one from the Alexandria database"}, "values": {"sites": {"Ca": {"Vzz_1e21_V_per_m2": 1.1, "asymmetry": 0.12, "isotope": "43Ca", "quadrupole_coupling_size_MHz": 1.08, "highest_NQR_line_MHz": 0.232}, "Zn1": {"Vzz_1e21_V_per_m2": -2.68, "asymmetry": 0.0, "Vzz_axis": "along c", "isotope": "67Zn", "quadrupole_coupling_size_MHz": 7.91, "highest_NQR_line_MHz": 2.37}, "Zn2": {"Vzz_1e21_V_per_m2": -2.65, "asymmetry": 0.0, "Vzz_axis": "along c", "isotope": "67Zn", "quadrupole_coupling_size_MHz": 7.8, "highest_NQR_line_MHz": 2.34}, "Zn3": {"Vzz_1e21_V_per_m2": -3.75, "asymmetry": 0.32, "Vzz_axis": "along c (towards a neighbouring Si)", "isotope": "67Zn", "quadrupole_coupling_size_MHz": 11.1, "highest_NQR_line_MHz": 3.26}, "Ge": {"Vzz_1e21_V_per_m2": -12.2, "asymmetry": 0.0, "isotope": "73Ge", "quadrupole_coupling_size_MHz": 57.8, "highest_NQR_line_MHz": 9.64}, "Si1": {"Vzz_1e21_V_per_m2": -4.16, "asymmetry": 0.0}, "Si2": {"Vzz_1e21_V_per_m2": -0.1, "asymmetry": 0.36}}}, "ground_state": {"method": "r²SCAN", "program": "dft", "energy_above_hull_meV_per_atom": 55, "magnetic_order": "none"}, "notes_on_the_results": {"notes": ["At Ca, Ge, Si1 and Si2, a coarser mesh of k-points may change the gradient by up to a quarter, or by 0.04 × 10²¹ V/m² where it is small."]}, "run_times": {"this_property": ["r²SCAN single point with electric field gradients (10 atoms, 2,250 k-points): 19 s on 16 vCPUs (AMD EPYC).", "r²SCAN single point with electric field gradients (10 atoms, 968 k-points): 42 s on 4 vCPUs (Intel Xeon).", "Together these used 7.9 vCPU-minutes."]}}